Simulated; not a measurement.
{"formula": "C13H18N2O2S", "space_group": "P-1", "property": "electric field gradients and quadrupole couplings", "method": {"name": "r²SCAN+rVV10", "program": "dft", "known_error": "In our tests on 74 crystals, 83 quadrupole couplings of various elements lay typically 10% from the measured ones, and within 25% four times in five, though small ones can be far off."}, "notes": ["The gradients are for atoms at rest. Vzz is the tensor's principal value of largest size. A coupling is the size of eQVzz/h, for the isotope's tabulated quadrupole moment Q (Stone, IAEA, INDC(NDS)-0833, 2021). A site's number counts its element's sites in the structure's order.", "Our tests had no ²H, and no ¹⁴N in a molecule. Where water or a CH₃, NH₃ or NH₄ group turns, a measured coupling is an average, and can be far smaller.", "The remaining notes are on the crystal's structure and ground state.", "In a crystal of molecules, the gap in r²SCAN+rVV10 was typically 35 to 45% narrower than by G₀W₀ in our tests."], "caution": "Some of these results are doubtful; see the notes after them.", "values": {"sites": {"C1": {"Vzz_1e21_V_per_m2": 2.61, "asymmetry": 0.37}, "C2": {"Vzz_1e21_V_per_m2": 0.58, "asymmetry": 0.92}, "C3": {"Vzz_1e21_V_per_m2": -0.48, "asymmetry": 0.25}, "C4": {"Vzz_1e21_V_per_m2": 0.53, "asymmetry": 0.66}, "C5": {"Vzz_1e21_V_per_m2": -0.59, "asymmetry": 0.96}, "C6": {"Vzz_1e21_V_per_m2": -0.62, "asymmetry": 0.72}, "C7": {"Vzz_1e21_V_per_m2": 3.14, "asymmetry": 0.2}, "C8": {"Vzz_1e21_V_per_m2": 2.69, "asymmetry": 0.08}, "C9": {"Vzz_1e21_V_per_m2": -2.15, "asymmetry": 0.13}, "C10": {"Vzz_1e21_V_per_m2": 2.79, "asymmetry": 0.08}, "C11": {"Vzz_1e21_V_per_m2": 0.6, "asymmetry": 0.84}, "C12": {"Vzz_1e21_V_per_m2": 3.31, "asymmetry": 0.2}, "C13": {"Vzz_1e21_V_per_m2": 3.31, "asymmetry": 0.28}, "H1": {"Vzz_1e21_V_per_m2": 2.69, "asymmetry": 0.02, "isotope": "2H", "quadrupole_coupling_size_MHz": 0.186, "highest_NQR_line_MHz": 0.14}, "H2": {"Vzz_1e21_V_per_m2": 2.77, "asymmetry": 0.01, "isotope": "2H", "quadrupole_coupling_size_MHz": 0.192, "highest_NQR_line_MHz": 0.144}, "H3": {"Vzz_1e21_V_per_m2": 2.92, "asymmetry": 0.04, "isotope": "2H", "quadrupole_coupling_size_MHz": 0.202, "highest_NQR_line_MHz": 0.153}, "H4": {"Vzz_1e21_V_per_m2": 2.73, "asymmetry": 0.02, "isotope": "2H", "quadrupole_coupling_size_MHz": 0.188, "highest_NQR_line_MHz": 0.142}, "H5": {"Vzz_1e21_V_per_m2": 2.77, "asymmetry": 0.02, "isotope": "2H", "quadrupole_coupling_size_MHz": 0.192, "highest_NQR_line_MHz": 0.144}, "H6": {"Vzz_1e21_V_per_m2": 2.72, "asymmetry": 0.01, "isotope": "2H", "quadrupole_coupling_size_MHz": 0.188, "highest_NQR_line_MHz": 0.142}, "H7": {"Vzz_1e21_V_per_m2": 2.8, "asymmetry": 0.04, "isotope": "2H", "quadrupole_coupling_size_MHz": 0.194, "highest_NQR_line_MHz": 0.147}, "H8": {"Vzz_1e21_V_per_m2": 2.7, "asymmetry": 0.02, "isotope": "2H", "quadrupole_coupling_size_MHz": 0.187, "highest_NQR_line_MHz": 0.141}, "H9": {"Vzz_1e21_V_per_m2": 2.84, "asymmetry": 0.05, "isotope": "2H", "quadrupole_coupling_size_MHz": 0.196, "highest_NQR_line_MHz": 0.15}, "H10": {"Vzz_1e21_V_per_m2": 2.72, "asymmetry": 0.07, "isotope": "2H", "quadrupole_coupling_size_MHz": 0.188, "highest_NQR_line_MHz": 0.144}, "H11": {"Vzz_1e21_V_per_m2": 3.14, "asymmetry": 0.23, "isotope": "2H", "quadrupole_coupling_size_MHz": 0.217, "highest_NQR_line_MHz": 0.175}, "H12": {"Vzz_1e21_V_per_m2": 2.87, "asymmetry": 0.07, "isotope": "2H", "quadrupole_coupling_size_MHz": 0.198, "highest_NQR_line_MHz": 0.152}, "H13": {"Vzz_1e21_V_per_m2": 2.78, "asymmetry": 0.02, "isotope": "2H", "quadrupole_coupling_size_MHz": 0.192, "highest_NQR_line_MHz": 0.145}, "H14": {"Vzz_1e21_V_per_m2": 2.77, "asymmetry": 0.02, "isotope": "2H", "quadrupole_coupling_size_MHz": 0.192, "highest_NQR_line_MHz": 0.145}, "H15": {"Vzz_1e21_V_per_m2": 2.67, "asymmetry": 0.01, "isotope": "2H", "quadrupole_coupling_size_MHz": 0.184, "highest_NQR_line_MHz": 0.139}, "H16": {"Vzz_1e21_V_per_m2": 2.78, "asymmetry": 0.05, "isotope": "2H", "quadrupole_coupling_size_MHz": 0.192, "highest_NQR_line_MHz": 0.147}, "H17": {"Vzz_1e21_V_per_m2": 2.8, "asymmetry": 0.02, "isotope": "2H", "quadrupole_coupling_size_MHz": 0.193, "highest_NQR_line_MHz": 0.146}, "H18": {"Vzz_1e21_V_per_m2": 2.76, "asymmetry": 0.03, "isotope": "2H", "quadrupole_coupling_size_MHz": 0.191, "highest_NQR_line_MHz": 0.145}, "O1": {"Vzz_1e21_V_per_m2": 11.4, "asymmetry": 0.25, "isotope": "17O", "quadrupole_coupling_size_MHz": 7.08, "highest_NQR_line_MHz": 2.1}, "O2": {"Vzz_1e21_V_per_m2": 12.4, "asymmetry": 0.18, "isotope": "17O", "quadrupole_coupling_size_MHz": 7.65, "highest_NQR_line_MHz": 2.28}, "N1": {"Vzz_1e21_V_per_m2": -10.3, "asymmetry": 0.58, "Vzz_axis": "at 43° to its shortest bond (to C)", "isotope": "14N", "quadrupole_coupling_size_MHz": 5.09, "highest_NQR_line_MHz": 4.56}, "N2": {"Vzz_1e21_V_per_m2": -11.2, "asymmetry": 0.34, "Vzz_axis": "at 77° to the line to its nearest atom, an H", "isotope": "14N", "quadrupole_coupling_size_MHz": 5.51, "highest_NQR_line_MHz": 4.61}, "S": {"Vzz_1e21_V_per_m2": 3.95, "asymmetry": 0.38, "isotope": "33S", "quadrupole_coupling_size_MHz": 6.63, "highest_NQR_line_MHz": 3.39}}}, "structure": {"cell": {"a": 6.037, "b": 9.838, "c": 10.847, "alpha": 76.83, "beta": 81.11, "gamma": 86.76}, "sites": [["C", "2i", 0.0363, 0.0762, 0.2135], ["C", "2i", 0.0997, 0.7905, 0.8008], ["C", "2i", 0.1012, 0.2879, 0.9736], ["C", "2i", 0.1247, 0.7249, 0.9404], ["C", "2i", 0.2177, 0.1454, 0.9812], ["C", "2i", 0.2463, 0.0748, 0.1191], ["C", "2i", 0.2552, 0.4092, 0.6028], ["C", "2i", 0.3547, 0.4895, 0.6679], ["C", "2i", 0.356, 0.2824, 0.587], ["C", "2i", 0.3506, 0.684, 0.2986], ["C", "2i", 0.3491, 0.4732, 0.2043], ["C", "2i", 0.4458, 0.7646, 0.3651], ["C", "2i", 0.4493, 0.5568, 0.2804], ["H", "2i", 0.0106, 0.7184, 0.7632], ["H", "2i", 0.0808, 0.3351, 0.8745], ["H", "2i", 0.1026, 0.4447, 0.5635], ["H", "2i", 0.1188, 0.08, 0.9419], ["H", "2i", 0.2074, 0.6224, 0.9448], ["H", "2i", 0.2074, 0.3578, 0.0037], ["H", "2i", 0.167, 0.487, 0.2144], ["H", "2i", 0.235, 0.7886, 0.9749], ["H", "2i", 0.1953, 0.721, 0.2621], ["H", "2i", 0.2643, 0.8038, 0.7424], ["H", "2i", 0.2999, 0.9586, 0.6046], ["H", "2i", 0.2798, 0.5901, 0.677], ["H", "2i", 0.3099, 0.9675, 0.1275], ["H", "2i", 0.3813, 0.1559, 0.9211], ["H", "2i", 0.3721, 0.132, 0.1496], ["H", "2i", 0.3633, 0.8617, 0.3797], ["H", "2i", 0.4138, 0.508, 0.1025], ["H", "2i", 0.3902, 0.3622, 0.2331], ["O", "2i", 0.0384, 0.2521, 0.4608], ["O", "2i", 0.4119, 0.1421, 0.4065], ["N", "2i", -0.0018, 0.0335, 0.6964], ["N", "2i", 0.1709, 0.0307, 0.5982], ["S", "2i", 0.2378, 0.1809, 0.501]], "relaxed_in": "r²SCAN+rVV10", "starting_structure": "a measured one from the Crystallography Open Database"}, "ground_state": {"method": "r²SCAN+rVV10", "program": "dft", "energy_above_hull_meV_per_atom": 195, "magnetic_order": "none"}, "notes_on_the_results": {"notes": ["By Löwdin's projections, N1's p orbital along the axis of Vzz holds 1.57 electrons, and the two across it 1.10 each on average; N2's p orbital along the axis of Vzz holds 1.72 electrons, and the two across it 1.19 each on average. These counts move charge from anions to cations, so they compare only between sites with like neighbours, and to about 0.03 electron. In our tests such counts followed large changes of a gradient, but not always those of about 10%.", "Where the asymmetry is near 1, Vzz's sign and axis say little.", "The remaining notes are on the crystal's structure and ground state.", "Its volume ends 6% smaller than in the measured structure from which it began. The calculation leaves out thermal and zero-point expansion."]}, "run_times": {"this_property": ["r²SCAN+rVV10 single point with electric field gradients (72 atoms, 72 k-points): 33 s on 16 vCPUs (Intel Xeon).", "r²SCAN+rVV10 single point (72 atoms, 72 k-points): 78 s on 16 vCPUs (Intel Xeon).", "Together these used 30 vCPU-minutes."]}}